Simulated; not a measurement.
{"material": "amorphous Ta₆₈Al₁₆Zr₁₆ oxide", "nominal_atomic_percent": {"Al": 4.91, "O": 69.33, "Ta": 20.86, "Zr": 4.91}, "how_its_cells_were_made": "The learned potential PET-MAD-S 1.6 cooled 6 melts of about 101 atoms (starting temperature 4100 to 4400 K) at 90 to 98 K/ps, with its pressure corrected to DFT's, to 45% of their starting temperature, and then to 300 K in a few ps. VASP, in r²SCAN+rVV10 without spin, then relaxed each glass's atoms and volume at 0 K. Springs kept the hot anions from pairing. So fast a quench leaves more disorder than a real glass has, and the composition may really crystallise or unmix.", "cell": "Number 2 of 6. One cell's values scatter about the glass's.", "atoms_in_the_cell": {"Al": 5, "O": 70, "Ta": 21, "Zr": 5}, "structure": {"method": "A learned potential's quench, last relaxed in r²SCAN+rVV10 by our DFT code.", "cubic_cell_side_angstrom": 10.791, "positions_angstrom": {"Al": [[3.53, 8.97, 3.04], [9.52, 1.78, 2.58], [7.01, 2.7, 4.86], [9.42, 3.0, 10.78], [5.81, 2.63, 8.17]], "O": [[9.46, 6.05, 3.75], [3.5, 4.87, 2.83], [5.08, 9.5, 4.16], [10.71, 2.04, 10.13], [6.51, 4.02, 9.06], [6.95, 5.02, 1.43], [1.93, 4.87, 8.88], [0.59, 9.26, 5.41], [2.13, 8.63, 1.82], [2.65, 8.15, 4.47], [10.44, 6.35, 6.06], [10.54, 3.99, 4.34], [6.98, 1.37, 7.82], [8.42, 8.69, 0.74], [5.73, 6.32, 7.71], [4.29, 9.87, 1.67], [1.42, 0.93, 5.5], [8.37, 10.74, 9.67], [2.88, 7.72, 10.02], [8.44, 8.72, 4.85], [6.21, 3.52, 6.4], [10.62, 1.49, 3.9], [10.22, 4.1, 7.03], [8.05, 5.58, 6.99], [1.27, 6.06, 3.4], [1.63, 3.45, 6.35], [9.23, 4.35, 9.69], [9.47, 0.36, 1.57], [4.21, 7.22, 2.94], [3.12, 10.68, 10.27], [3.44, 5.43, 0.29], [7.87, 2.29, 0.48], [7.62, 6.65, 9.99], [0.42, 7.76, 10.75], [1.63, 9.39, 7.71], [3.46, 1.76, 2.14], [6.34, 1.06, 4.97], [8.0, 2.42, 3.17], [9.55, 9.0, 8.06], [2.64, 2.4, 10.69], [1.2, 4.94, 0.94], [0.52, 10.17, 10.18], [10.37, 8.58, 2.72], [5.17, 1.95, 9.76], [1.22, 0.32, 1.94], [3.62, 0.2, 6.55], [9.64, 6.01, 1.33], [1.52, 3.19, 2.73], [5.76, 3.14, 3.55], [2.88, 10.5, 3.91], [4.42, 5.31, 5.14], [5.36, 7.46, 0.52], [6.17, 7.36, 5.44], [0.62, 6.78, 8.52], [5.72, 10.38, 10.61], [7.36, 4.99, 4.63], [9.95, 3.31, 1.68], [6.93, 9.45, 7.08], [3.8, 8.41, 6.59], [7.19, 9.97, 2.69], [4.87, 3.6, 1.1], [1.68, 1.45, 8.06], [3.45, 2.11, 4.62], [5.94, 1.23, 1.73], [4.16, 2.84, 7.59], [6.96, 7.23, 2.65], [8.63, 2.97, 5.59], [2.21, 6.05, 6.03], [5.09, 8.71, 8.95], [9.62, 0.8, 7.01]], "Ta": [[1.77, 1.32, 3.49], [1.02, 5.22, 7.18], [2.98, 2.01, 6.52], [1.78, 6.21, 10.26], [7.83, 5.2, 8.84], [8.06, 6.93, 1.05], [2.41, 9.62, 5.89], [5.51, 8.19, 7.22], [6.8, 8.65, 3.9], [1.47, 1.11, 9.82], [9.16, 4.92, 5.39], [6.05, 5.37, 6.0], [0.53, 9.35, 1.35], [4.35, 8.92, 10.68], [2.99, 6.25, 4.24], [2.87, 3.69, 1.42], [4.44, 1.08, 0.35], [10.72, 4.91, 2.62], [6.67, 3.12, 1.87], [0.34, 8.68, 8.84], [8.14, 10.74, 7.86]], "Zr": [[5.0, 5.84, 1.61], [4.95, 0.83, 3.69], [7.67, 10.73, 0.79], [10.21, 7.94, 4.62], [10.53, 2.2, 5.97]]}}, "density": {"method": "The volume that VASP's r²SCAN+rVV10 gave after the learned potential's quench.", "known_error": "It was 4% from the measured density (root mean square) in 45 oxide glasses and dense films.", "g_per_cm3": 7.28}, "thermal_conductivity": {"method": "Calculated by the harmonic theory of Allen and Feldman, in r²SCAN+rVV10 without spin, by our plane-wave PAW DFT code. That relaxed the cell's atoms again at its volume, to 0.003 eV/Å, and found its force constants by perturbation theory, at 500 eV and Γ. They were interpolated to 4×4×4 wavevectors, with the long-ranged forces of the Born charges. A mode's diffusivity sums its couplings to the others by the heat flux, and we gave that sum's delta function a Gaussian's standard deviation of 1.2 meV, which is four spacings of the lower half of the modes. The modes have Bose–Einstein statistics, and the structure is frozen at every temperature. Anharmonicity, the long free paths of sound waves, any electrons' heat and a film's interfaces are left out.", "known_error": "It usually reads low, and it failed its check on films. For about 55 bulk oxide glasses at room temperature, it gave a median 0.8 of the measured value, and 0.65 to 1.1 for eight in ten. About a quarter of those were measured as diffusivities, which we multiplied by our own heat capacities. For 19 oxide and nitride films the median was 0.8 too, but that range was 0.5 to 1.6, and it predicted the changes between one laboratory's films no better than assuming none. In–Zn and In–Ga–Zn oxides read 0.45 to 0.75, and no oxide of Hf or Zr could be checked. Other temperatures are nearly unchecked, and the cold values can be much lower still, as Si₃N₄'s was at 100 K.", "cautions": ["Some of these results are doubtful; see the notes after them."], "at_300_k_w_per_m_k": 0.815, "along_x_y_and_z_at_300_k_w_per_m_k": [0.834, 0.785, 0.826], "by_temperature_w_per_m_k": {"100 K": 0.404, "150 K": 0.557, "200 K": 0.67, "250 K": 0.753, "300 K": 0.815, "400 K": 0.896, "500 K": 0.943, "600 K": 0.973}, "notes_on_the_results": {"cautions": ["In this cell, some interpolated modes away from Γ are imaginary, and are left out."]}}, "dielectric_response": {"method": "Perturbation theory in r²SCAN+rVV10 by our DFT code, on a shifted 2×2×2 mesh, with the ions' part from the harmonic modes at Γ. One soft mode can dominate that part in a cell.", "known_error": "These weren't themselves checked against measurements. In 356 oxide cells both constants were a median 2% above those of a method in VASP, whose static constant erred by about 25% against measured oxides. That one was 1.6 to 1.8 times too high for five of nine films with much La or Zr, and only 0.4 to 0.6 of the four highest measured constants, those of Nb₂O₅, SrTa₂O₆, LaLuO₃ and a bismuth borate.", "electronic_dielectric_constant": 4.39, "static_dielectric_constant": 29.1, "mean_born_charges_e": {"Al": 3.37, "O": -2.41, "Ta": 5.98, "Zr": 5.26}}, "run_times": ["r²SCAN+rVV10 relaxation, perturbation theory with a field and Allen–Feldman sums in our DFT code (101 atoms): 577 s on 16 vCPUs (AMD EPYC)."]}